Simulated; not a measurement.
{"molecule": "SiH2(OiPr)", "what": "The cross section and rate for the ionisation of dihydrido(isopropoxo)silicon by electrons, with its polarisability, in the gas", "formula": "C3H9OSi", "ligands": {"OiPr": "isopropoxo"}, "about": "Each species is calculated as one molecule in vacuum, in its lowest form found. Molecules are chosen to fill series, and some have never been made.", "series": ["The ions of MH2(OiPr), in the gas", "The ions of Si(OiPr)X2, in the gas", "The ions of SiH2X, in the gas"], "method": {"structure": "The lowest form found of the neutral, a doublet, from starts that the learned potential OrbMol-v2 proposed. It was relaxed in ωB97X-D3(BJ), in PySCF.", "cross_section": "The binary-encounter-Bethe (BEB) model of Kim and Rudd (Phys. Rev. A 50, 3954), a formula with no fitted constant, on the binding and kinetic energies of Hartree–Fock orbitals from PySCF 2.15.1. Those are in def2-TZVP. The level with the largest share (97%) of the orbital that ωB97X-D3(BJ)'s ion lacks is moved to ωB97M-V's vertical ionisation energy, as is any that lies above that, and the others keep Hartree–Fock's energies, which are often too deep. The rates depend strongly on those levels, so they're rougher than the peak. It's the total over all the ions that a collision gives, but leaves out excitation followed by autoionisation. Orbitals of like energies are listed together. Atoms beyond Ne have that basis uncontracted, and SBKJC core potentials, after Huo and Kim (Chem. Phys. Lett. 319, 576). Ionisation from those cores is left out.", "on_G₀W₀'s_levels": "The same sum, on ωB97X-D3(BJ)'s orbitals in that basis, with their binding energies from PySCF's G₀W₀ (density-fitted, by analytic continuation), and with no level moved. Each estimates a band of the photoelectron spectrum, without spin–orbit coupling, though beyond about 20 eV a real band often breaks up into satellites. Levels that DFT puts deeper than 40 eV only keep DFT's energies, and are marked so. A level's make-up is Löwdin's, in the free atoms' orbitals. Each spin has levels of its own, which only roughly stand for the ion's multiplets.", "dipole_and_polarisability": "ωB97M-V without its VV10 term, in PySCF, with all electrons in x2c-TZVPPall and diffuse functions. The polarisability is the electronic part alone, from the dipole in small static fields."}, "checks_against_measurements": ["On 13 measured peak cross sections of main-group molecules (etchants, CO2 and halides of Si, Ga, Ge and Sn), BEB on Hartree–Fock's levels is off by a mean of 1.54 Å² (20.6%), and it misses the limits that were set beforehand (20% in values, 50% in their differences, and 85% of those with the right sign). Its mean signed error is -9.8%, and its largest is 3.71 Å². Its differences between related molecules are 38% off, and 10 of the 11 that are clearly not zero have the right sign. On those 13, BEB on G₀W₀'s levels is off by 22.7%, and misses the limits too. On 7 more (alcohols, oxides of nitrogen and C2H2), which are too few to judge, the two are off by 12.5% and 20.6%, or 16.1% and 19.5% with a rough value for SiMe4.", "The rates, and the cross sections away from the peak, aren't checked.", "On 240 measured photoelectron bands up to 20 eV, of 50 small closed-shell molecules with no metal (matched in order), G₀W₀ is off by a mean of 0.24 eV (1.6%) and at most 1.0 eV, which passes the limit of 3% that was set beforehand. On 58 measured first bands of closed shells, many with heavy atoms, G₀W₀ is off by a mean of 0.15 eV (1.3%) and at most 0.5 eV, which passes the limit of 3% that was set beforehand. Radicals' aren't checked.", "On 16 measured polarisabilities (of hydrides, halides, three metallocenes and OsO4), ωB97M-V is off by a mean of 0.31 Å³ (3.6%), which passes the limit of 6% that was set beforehand, as do its trends. It had no case like this one, so this counts as unchecked."], "vertical_ionisation_energy_eV": {"ωB97M-V": 7.72, "PBE0-D3(BJ)": 7.89, "r²SCAN-D4": 7.88, "B2GP-PLYP-D3(BJ)": 7.78, "CCSD(T)": 7.8}, "Hartree–Fock_orbitals_[binding_eV,kinetic_eV,electrons]": [[8.8, 20.7, 1, "moved to the ionisation energy"], [12.2, 46.3, 1], [12.4, 36.0, 1], [12.4, 42.3, 1], [12.7, 28.1, 1], [12.8, 39.6, 1], [13.0, 22.7, 1], [14.0, 34.4, 2], [14.4, 33.6, 2], [14.8, 27.6, 2], [15.0, 35.6, 2], [16.3, 23.7, 1], [16.6, 35.9, 2], [16.9, 31.6, 2], [17.2, 25.1, 1], [19.6, 31.1, 1], [20.0, 27.9, 1], [22.0, 38.9, 2], [25.6, 35.2, 2], [28.5, 39.6, 2], [36.8, 67.8, 2], [306.0, 436.0, 6], [559.2, 794.4, 2]], "BEB_cross_section_Å²": {"8 eV": 0.0426, "10 eV": 0.367, "12 eV": 0.653, "15 eV": 1.6, "20 eV": 4.36, "30 eV": 8.65, "50 eV": 12.2, "70 eV": 13.0, "100 eV": 12.7, "200 eV": 10.1, "500 eV": 5.89, "1000 eV": 3.57}, "its_peak": {"eV": 75, "Å²": 13.0}, "BEB_rate_coefficient_for_Maxwellian_electrons_m³_per_s": {"kT = 2 eV": {"value": 4.4e-16, "with_the_methods'_highest_and_lowest_ionisation_energies": [4e-16, 4.4e-16]}, "kT = 3 eV": {"value": 2.8e-15, "with_the_methods'_highest_and_lowest_ionisation_energies": [2.7e-15, 2.8e-15]}, "kT = 5 eV": {"value": 1.7e-14, "with_the_methods'_highest_and_lowest_ionisation_energies": [1.6e-14, 1.7e-14]}, "kT = 10 eV": {"value": 8.7e-14, "with_the_methods'_highest_and_lowest_ionisation_energies": [8.6e-14, 8.7e-14]}}, "on_G₀W₀'s_levels": {"G₀W₀_levels_[binding_eV,kinetic_eV,electrons,make-up]": [[8.1, 22.9, 1, "58% Si 3p"], [11.1, 49.5, 1, "55% O 2p, 21% C 2p"], [11.4, 46.2, 2, "46% O 2p, 24% H 1s"], [11.8, 44.3, 1, "37% C 2p, 35% O 2p"], [12.3, 23.0, 2, "52% H 1s, 22% Si 3p"], [13.2, 34.4, 2, "52% C 2p, 33% H 1s"], [13.6, 34.5, 1, "36% H 1s, 35% C 2p"], [13.8, 34.8, 2, "38% C 2p, 30% H 1s"], [14.0, 33.7, 1, "36% C 2p, 27% H 1s"], [14.1, 28.1, 2, "58% C 2p, 36% H 1s"], [15.3, 34.8, 2, "52% C 2p, 24% O 2p"], [15.4, 26.0, 1, "34% H 1s, 27% C 2p"], [15.7, 32.0, 1, "42% C 2p, 23% H 1s"], [15.9, 28.4, 1, "58% C 2p, 24% H 1s"], [16.0, 24.2, 1, "44% C 2p, 30% H 1s"], [18.1, 28.4, 2, "30% C 2p, 23% H 1s"], [19.9, 39.4, 1, "24% H 1s, 24% C 2s"], [19.9, 40.1, 1, "25% C 2s, 25% H 1s"], [22.7, 36.0, 2, "48% C 2s, 32% H 1s"], [24.9, 41.0, 2, "53% C 2s, 21% H 1s"], [31.2, 67.6, 2, "63% O 2s"], [280.0, 435.5, 6, "99% C 1s", "DFT's"], [523.0, 793.8, 2, "100% O 1s", "DFT's"]], "BEB_cross_section_Å²": {"10 eV": 0.253, "12 eV": 0.594, "15 eV": 1.94, "20 eV": 5.17, "30 eV": 9.92, "50 eV": 13.7, "70 eV": 14.4, "100 eV": 14.0, "200 eV": 11.0, "500 eV": 6.41, "1000 eV": 3.87}, "its_peak": {"eV": 72, "Å²": 14.4}, "BEB_rate_coefficient_for_Maxwellian_electrons_m³_per_s": {"kT = 2 eV": 4e-16, "kT = 3 eV": 3e-15, "kT = 5 eV": 1.9e-14, "kT = 10 eV": 9.9e-14}, "agreement": "Its first level, at 8.13 eV, is 5% above ωB97M-V's vertical ionisation energy. Its peak is 11% above that on Hartree–Fock's levels, and its rate at kT = 3 eV is 6% above theirs."}, "in_ωB97M-V": {"dipole_moment_D": 1.44, "mean_polarisability_Å³": 11.2}, "atoms_in_ωB97X-D3(BJ)_Å": "Si 0.000 0.000 0.000; H -1.232 0.782 -0.302; H -0.025 -0.510 1.410; C 3.184 2.062 0.790; C 2.583 0.755 0.295; C 3.405 0.107 -0.812; O 1.264 1.036 -0.191; H 2.558 2.499 1.582; H 4.195 1.895 1.194; H 3.251 2.785 -0.038; H 2.505 0.051 1.146; H 4.423 -0.122 -0.458; H 2.935 -0.830 -1.149; H 3.478 0.787 -1.676", "run_times": ["ωB97X-D3(BJ) relaxations of a neutral species, with its vibrations, and its single points in four functionals and with spin–orbit coupling, and its ions at that structure, its Hartree–Fock orbitals and its dipole in small fields, in PySCF (14 atoms): 763 s on 4 vCPUs (AMD EPYC).", "ωB97X-D3(BJ) single points of a neutral and its cation, with the neutral's Hartree–Fock orbitals and G0W0 levels, in PySCF (14 atoms): 107 s on 4 vCPUs (AMD EPYC)."]}